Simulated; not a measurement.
{"formula": "BaAgP3O9", "space_group": "P2_12_12_1", "property": "vacancy", "of": {"defect": "Ag vacancy", "charge": 0}, "method": {"name": "r²SCAN supercell, relaxed in a fixed cell", "program": "dft", "known_error": "In 25 pure metals the vacancy's energy was 0.3 eV from the measured one on average and up to 1.1 eV off, and five vacancies other than O's in compounds with a gap were 0.2 to 1.1 eV too low; no alloy or metallic compound was checked, and of magnetic compounds only two oxides, whose O vacancies were 0.3 and 0.9 eV too high."}, "notes": ["It is in a supercell of 112 atoms that repeats every 11.8 Å.", "In the compound the chemical potential of Ag is at most its element's, and wherever it is lower, the vacancy costs less by as much.", "Only the neutral defect was calculated, though in a crystal with a gap a charged one may cost less.", "The remaining notes are on the crystal's structure and ground state.", "r²SCAN puts Cu's and Ag's filled d levels too high, so such a compound's gap is typically 0.8 to 1.5 eV too narrow, and can close."], "caution": "Some of these results are doubtful; see the notes after them.", "values": {"formation_energy_with_its_atom_put_in_its_element_eV": 1.07, "the_same_with_no_atom_moved_eV": 1.42, "element_as": "fcc Ag (space group Fm-3m)", "change_of_net_moment_muB": null}, "structure": {"cell": {"a": 5.91, "b": 11.113, "c": 12.358}, "sites": [["Ag", "4a", 0.1029, 0.0166, 0.3665], ["Ba", "4a", 0.0958, 0.3904, 0.4187], ["P", "4a", 0.0896, 0.2956, 0.6854], ["P", "4a", 0.1055, 0.6537, 0.6432], ["P", "4a", 0.1113, 0.9138, 0.6317], ["O", "4a", -0.0075, 0.0627, 0.9308], ["O", "4a", 0.0139, 1.001, 0.5526], ["O", "4a", 0.0837, 0.1797, 0.763], ["O", "4a", 0.0766, 0.4021, 0.7732], ["O", "4a", 0.1062, 0.7815, 0.5806], ["O", "4a", 0.1154, 0.7979, 0.886], ["O", "4a", 0.1633, 0.0587, 0.1796], ["O", "4a", 0.1733, 0.3673, 0.1978], ["O", "4a", 0.1886, 0.6994, 0.1287]], "relaxed_in": "r²SCAN", "starting_structure": "a measured one from the Crystallography Open Database"}, "ground_state": {"method": "r²SCAN", "program": "dft", "energy_above_hull_meV_per_atom": 0, "magnetic_order": "none"}, "notes_on_the_results": {"notes": ["In the unrelaxed cell, electrons or holes crowd the bands, for which our own rough estimate has taken 0.45 eV off. Without such corrections, relaxing gains 0.51 eV.", "Relaxing moves the nearest atoms: 6 O by 0.09 to 0.24 Å outwards.", "It has no moment in this cell, where both spins share an odd number of electrons equally, though a lone vacancy would have at least one unpaired. A state with 0.7 μB lies 0.05 eV lower in this cell. It was set aside, since it lies higher once each has its estimated correction for band filling. That estimate is rough for such a vacancy, so its moment is unsure. The crystal's gap in r²SCAN is 3.73 eV, and the vacancy leaves 1.0 holes in the valence band or near it. Electrons or holes crowd the band of so small a cell, and an estimate of that, 0.29 eV, has been taken off the energy. Even so, the vacancy's energy can lie 0.5 eV from a lone one's.", "Many real oxides, nitrides and halides trap a hole on one or two anions beside a cation's vacancy, and a functional without exact exchange tends to spread it. So such a vacancy's empty levels may lie much deeper in the gap, and nothing here shows that it is a shallow acceptor.", "A learned potential (PET-OMat) gave DFT its first guess, and found no other low minimum by pushing the atoms around this vacancy."]}, "run_times": {"this_property": ["The learned potential PET-OMat, relaxations of a supercell with a vacancy (111 atoms, 1 defect position): 3.4 min on 16 vCPUs (AMD EPYC).", "r²SCAN relaxation in a fixed cell, 3 runs (6 k-points): from 64 s (112 atoms, 7 steps) to 1.8 min (111 atoms, spin-polarised, 5 steps) on 16 vCPUs (AMD EPYC), summing to 4.4 min.", "r²SCAN single point, 5 runs: from 33 s (56 atoms, 54 k-points) to 2.0 min (111 atoms, 6 k-points, spin-polarised) on 16 vCPUs (AMD EPYC), summing to 6.4 min.", "r²SCAN single point (56 atoms, 12 k-points): 37 s on 4 vCPUs (Intel Xeon).", "Together these used 3.8 vCPU-hours.", "Its runs, timed or not, include those on the perfect crystal, but not any shared ones behind its element's energy."]}}